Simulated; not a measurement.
{"formula": "MnWO4", "space_group": "P2/c", "property": "the band gap as a Kohn–Sham gap plus an explicit derivative discontinuity", "method": {"name": "the GLLB-SC potential, starting from the crystal as relaxed in r²SCAN+U (U = 1.7 eV on Mn and 3 eV on W)", "program": "GPAW 26.7.0", "run_in": "GLLB-SC", "in_general": "Kuisma and colleagues' potential (2010) models exact exchange, and jumps when an electron is added. It runs self-consistently on the ground state's structure, in any antiferromagnetic order, without spin–orbit coupling. Against measured gaps (Tran and Blaha's list, 2017), at measured cells, ours err by 0.35 eV without bias for 29 common s–p semiconductors. They average 0.8 eV too high for 19 wide-gap insulators, and 0.9 too low for four copper(I) compounds. GPAW gives the levels and the discontinuity, and our own scripts find the band edges. Any check in JDFTx uses pseudopotentials from an atomic solver of our own, since it can't read GPAW's files.", "caveats": ["GLLB-SC is erratic for antiferromagnets. In our tests Fe₂O₃'s gap lay 2.8 eV over the measured one, and those of MnO, Cr₂O₃, CoO and NiO 0.3 to 1.3 under."]}, "notes": ["GLLB-SC is erratic for antiferromagnets. In our tests Fe₂O₃'s gap lay 2.8 eV over the measured one, and those of MnO, Cr₂O₃, CoO and NiO 0.3 to 1.3 under. Where a second program found a gap too, that differed from GPAW's by up to 0.9 eV."], "values": {"band_gap_in_GLLB-SC_in_eV": 4.07, "excess_of_the_least_direct_gap_over_the_band_gap_in_GLLB-SC_in_eV": 0.11}, "structure": {"cell": {"a": 4.824, "b": 5.771, "c": 5, "beta": 91.1}, "sites": [["Mn", "2e", 0, 0.1816, 0.25], ["W", "2f", 0.5, 0.6799, 0.25], ["O", "4g", 0.2483, 0.1263, 0.6048], ["O", "4g", 0.2898, 0.3969, 0.0578]], "relaxed_in": "r²SCAN+U (U = 1.7 eV on Mn and 3 eV on W)", "starting_structure": "a measured one from the Crystallography Open Database"}, "notes_on_the_results": {"notes": ["Band gap in GLLB-SC, by GPAW, on the structure and in the magnetic order that r²SCAN+U gave: 4.07 eV, indirect. The least direct gap is 4.18 eV. That is in the zone of the magnetic cell, which is twice as large as the crystal's primitive cell and folds its bands.", "The Kohn–Sham levels lie 3.21 eV apart, and the derivative discontinuity raises the empty ones by 0.86 eV.", "Band gap in r²SCAN+U itself, by our DFT code in the ground state: 2.58 eV, indirect.", "Moments within atomic spheres in GLLB-SC: Mn 4.66 μB (r²SCAN+U has 4.18)."]}, "run_times": {"this_calculation": ["GPAW, GLLB-SC ground state and band-edge search (24 atoms, 36 k-points, spin-polarised): 25 min on 16 vCPUs (AMD EPYC)."]}}